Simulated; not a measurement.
{"formula": "Ba5Bi4", "space_group": "Cmce", "property": "electric field gradients and quadrupole couplings", "method": {"name": "r²SCAN+rVV10", "program": "dft", "known_error": "In our tests on 74 crystals, 83 quadrupole couplings of various elements lay typically 10% from the measured ones, and within 25% four times in five, though small ones can be far off."}, "notes": ["The gradients are for atoms at rest. Vzz is the tensor's principal value of largest size. A coupling is the size of eQVzz/h, for the isotope's tabulated quadrupole moment Q (Stone, IAEA, INDC(NDS)-0833, 2021, and for Bi arXiv:2503.19488). A site's number counts its element's sites in the structure's order. The gradients are calculated with harder PAW data than usual, which can change the gradients at elements other than Bi by about a tenth.", "Spin–orbit coupling is left out, which can move the gradients at and beside Bi. In our tests it moved some heavy elements' by next to nothing, and Bi's in Bi₂Se₃ by over half.", "The remaining notes are on the crystal's structure and ground state.", "The ground state's two gaps alone don't show whether spin–orbit coupling has inverted the bands.", "Without spin–orbit coupling, the gap in r²SCAN+rVV10 of a compound of Pb, Bi or Po can be far wider than the real one, as it is in PbTe and Bi₂Te₃.", "With spin–orbit coupling a gap in r²SCAN+rVV10 is usually too narrow, unless the bands are inverted, so it needn't be nearer the real one than the gap without."], "values": {"sites": {"Ba1": {"Vzz_1e21_V_per_m2": -7.94, "asymmetry": 0.09, "isotope": "137Ba", "quadrupole_coupling_size_MHz": 45.3, "highest_NQR_line_MHz": 22.7}, "Ba2": {"Vzz_1e21_V_per_m2": -8.85, "asymmetry": 0.41, "isotope": "137Ba", "quadrupole_coupling_size_MHz": 50.5, "highest_NQR_line_MHz": 26.0}, "Bi1": {"Vzz_1e21_V_per_m2": 4.08, "asymmetry": 0.57, "Vzz_axis": "at 38° to its shortest bond (to Ba)", "isotope": "209Bi", "quadrupole_coupling_size_MHz": 41.6, "highest_NQR_line_MHz": 6.74}, "Bi2": {"Vzz_1e21_V_per_m2": 105, "asymmetry": 0.02, "Vzz_axis": "towards a neighbouring Bi", "isotope": "209Bi", "quadrupole_coupling_size_MHz": 1072, "highest_NQR_line_MHz": 179}}}, "structure": {"cell": {"a": 18.035, "b": 9.2, "c": 9.244}, "sites": [["Ba", "4a", 0, 0, 0], ["Ba", "16g", 0.146, 0.1689, 0.335], ["Bi", "8d", 0.199, 0, 0], ["Bi", "8f", 0, 0.1175, 0.6176]], "relaxed_in": "r²SCAN+rVV10", "starting_structure": "a calculated one from the Open Quantum Materials Database"}, "ground_state": {"method": "r²SCAN+rVV10", "program": "dft", "energy_above_hull_meV_per_atom": 0, "magnetic_order": "none"}, "notes_on_the_results": {"notes": ["By Löwdin's projections, Bi1's p orbital along the axis of Vzz holds 1.31 electrons, and the two across it 1.31 each on average; Bi2's p orbital along the axis of Vzz holds 0.90 electrons, and the two across it 1.40 each on average. These counts move charge from anions to cations, so they compare only between sites with like neighbours, and to about 0.03 electron. In our tests such counts followed large changes of a gradient, but not always those of about 10%.", "The remaining notes are on the crystal's structure and ground state.", "The crystal's relaxation began in space group P2_1/c with 18 atoms in the primitive cell, and ended within 0.03 Å of the higher symmetry of space group Cmce."]}, "run_times": {"this_property": ["r²SCAN+rVV10 single point with electric field gradients (18 atoms, 48 k-points, 800 eV cutoff): 73 s on 16 vCPUs (Intel Xeon).", "r²SCAN+rVV10 single point (18 atoms, 48 k-points): 35 s on 16 vCPUs (Intel Xeon).", "Together these used 29 vCPU-minutes."]}}